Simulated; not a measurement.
{"formula": "Sc2Co12P7", "space_group": "P-6", "property": "orbital make-up of the electronic states", "method": {"name": "r²SCAN, with Löwdin's projections of the states", "program": "our DFT code", "known_error": "In our tests on 61 crystals, our DFT code and VASP agreed within 0.05 eV on a centre and 1 point on a share nine times in ten, but another choice of orbitals often changes a share by 10 to 60% of itself, and typically moves a centre by 0.1 eV, or by 0.3 for an early metal's d and 0.7 for a metal's p."}, "notes": ["Our DFT code projects the states on free atoms' orbitals, made orthogonal by Löwdin's method, and our own script averages over energy, so counts and shares are approximate.", "A shell's centre is the mean energy of the middle 80% of its filled states, over all its element's atoms, and its marks are the means around their 10% and 90% points. Its count includes its share of the bonds, so a formally empty shell has one too.", "Energies are from the Fermi level, and states are counted down to −12 eV, or −17 for Sc 3d and P 3p. A shell may have gaps between its marks, so its centre is a mean and needn't be a level. Weight in a distant band can pull a mark far out, and the centre too.", "Densities of states are of both spins, and are converged to about 5%, except beside narrow peaks and in dips. Those at the Fermi level are averaged over about 0.1 eV, so beside a steep edge they take in its tail.", "The rest of the states lies in shells that aren't named, such as most elements' outer s, or in no orbital, as between the atoms. Most metals' empty p shells aren't projected on, so their neighbours' counts and shares take in part of that weight.", "The d shell of Sc is wide enough to take in part of the neighbours' states, so its weight in the filled states and at the Fermi level can be too high.", "The remaining notes are on the crystal's structure and ground state.", "r²SCAN puts the magnetic metals Cr, Fe and Co too low in energy beside many of their compounds, so one that has been made can seem unstable, most of all where that element is among its competing phases.", "r²SCAN can give a metal moments that are too large, or that the real one lacks, and can choose the wrong order."], "values": {"filled_shells": {"Sc 3d": {"electrons_per_atom": 2.0, "centre_eV": -2.96, "lower_mark_eV": -8.4, "upper_mark_eV": -0.5}, "Co 3d": {"electrons_per_atom": 7.9, "centre_eV": -2.33, "lower_mark_eV": -5.0, "upper_mark_eV": -0.8}, "P 3p": {"electrons_per_atom": 3.8, "centre_eV": -5.63, "lower_mark_eV": -7.5, "upper_mark_eV": -2.9}}, "states_at_the_fermi_level_per_eV_per_atom": 0.35, "mean_states_per_eV_per_atom_in_ranges_from_the_fermi_level": {"−1.5 to 0 eV": 1.05, "−0.3 to 0 eV": 0.36, "0 to 0.3 eV": 0.35, "0 to 1.5 eV": 0.54}, "shares_at_the_fermi_level_percent": {"Co 3d": 72, "P 3p": 12, "Sc 3d": 10, "the rest": 6}, "states_at_the_fermi_level_per_eV_per_atom_of_its_element": {"Sc 3d": 0.38, "Co 3d": 0.44, "P 3p": 0.13}}, "structure": {"cell": {"a": 8.843, "c": 3.51}, "sites": [["Sc", "1a", 0, 0, 0], ["Sc", "1d", "1/3", "2/3", 0.5], ["Co", "3j", 0.1012, 0.3949, 0], ["Co", "3j", 0.3923, 0.2153, 0], ["Co", "3k", 0.0504, 0.77, 0.5], ["Co", "3k", 0.5351, 0.102, 0.5], ["P", "1e", "2/3", "1/3", 0], ["P", "3j", 0.0802, 0.6291, 0], ["P", "3k", 0.2578, 0.0421, 0.5]], "relaxed_in": "r²SCAN", "starting_structure": "a calculated one from the Materials Project"}, "ground_state": {"method": "r²SCAN", "program": "our DFT code", "energy_above_hull_meV_per_atom": 1, "magnetic_order": "ferromagnetic"}, "notes_on_the_results": {"notes": ["Within 1.5 eV of the Fermi level the density of states, per eV and atom and averaged over about 0.1 eV, is highest (1.88) at −1.35 eV. Within 1.5 eV of the Fermi level it is lowest (0.31) at +0.25 eV."]}, "run_times": {"this_property": ["Our DFT code, r²SCAN single point with density of states (21 atoms, 250 k-points, 1,539-point k-mesh for the density of states, spin-polarised): 2.7 min on 16 vCPUs (AMD EPYC)."]}}